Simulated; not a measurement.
{"formula": "SrIrSb2", "space_group": "Immm", "property": "Mössbauer parameters", "of": {"nucleus": "193Ir"}, "method": {"name": "r²SCAN+rVV10", "program": "dft", "known_error": "These runs use's own PAW data, which differ from the ground state's."}, "notes": ["Spin–orbit coupling is left out, which can move the gradients at and beside Ir and Sb. In our tests it moved some heavy elements' by next to nothing, and Bi's in Bi₂Se₃ by over half."], "structure": {"cell": {"a": 4.742, "b": 9.405, "c": 17.706}, "sites": [["Sr", "4g", 0, 0.2455, 0], ["Sr", "4i", 0, 0, 0.2037], ["Ir", "8l", 0, 0.2464, 0.3463], ["Sb", "4i", 0, 0, 0.4196], ["Sb", "4j", 0.5, 0, 0.0811], ["Sb", "8l", 0, 0.3382, 0.2018]], "relaxed_in": "r²SCAN+rVV10", "starting_structure": "a calculated one from the Alexandria database"}, "values": {"sites": {"Ir": {"isomer_shift_mm_per_s": -0.62, "quadrupole_splitting_mm_per_s": -1.73, "Vzz_1e21_V_per_m2": -11.1, "asymmetry": 0.32, "Vzz_axis": "towards a neighbouring Sb"}}}, "ground_state": {"method": "r²SCAN+rVV10", "program": "dft", "energy_above_hull_meV_per_atom": 53, "magnetic_order": "none"}, "notes_on_the_results": {"notes": ["The parameters are for atoms at rest. Velocities are for the γ ray of 73 keV. The splitting has the sign of eQVzz, for the ground level's tabulated quadrupole moment Q of +751 mb (Stone, IAEA, INDC(NDS)-0833, 2021).", "By Löwdin's projections in the DFT code, Ir's d orbitals hold 8.22 electrons, and dxy + dx²−y² − (dxz + dyz)/2 − dz² is −0.16, with z along the axis of Vzz. These counts move charge from anions to cations, so they compare only between sites with like neighbours, and to about 0.03 electron. A positive imbalance makes Vzz more positive, but uneven p orbitals, which aren't counted, often outweigh it.", "The isomer shift is against Ir metal, from the density at the nucleus by a straight line that is fitted to the measured shifts of 7 sites. So few sites make the known error itself unsure, and five of them are complex ions, which we calculated in salts of our own choice."]}, "run_times": {"this_property": ["r²SCAN+rVV10 single point with electric field gradients (16 atoms, 540 k-points): 2.7 min on 4 vCPUs (Intel Xeon).", "r²SCAN+rVV10 single point with electric field gradients on a coarser k-mesh as a check (16 atoms, 288 k-points): 2.8 min on 4 vCPUs (Intel Xeon).", "r²SCAN+rVV10 single point (16 atoms, 288 k-points): 39 s on 16 vCPUs (Intel Xeon).", "Together these used 32 vCPU-minutes."]}}